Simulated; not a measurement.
{"material": "amorphous Ta₇₈Zr₂₂ oxide", "family": "optical oxide films and glasses", "design": {"base": "Ta", "second": "Zr", "second_percent": 22, "third": null, "third_percent": 0, "fourth": null, "fourth_percent": 0}, "nominal_atomic_percent": {"O": 70.5, "Ta": 23.01, "Zr": 6.49}, "method": "One cell of this glass, which learned potentials quenched from the melt and DFT then relaxed. One cell's values scatter about the glass's. Springs kept the hot anions from pairing. So fast a quench leaves more disorder than a real glass has, and the composition may really crystallise or unmix. VASP then calculated the cells in r²SCAN+rVV10 at one k-point, without spin. A cell counts as relaxed if no force is over 0.15 eV/Å. A learned potential proposes how the ions follow a strain or a field, and directions in which it slides are pinned. That can leave one cell's modulus a fifth too high. The moduli are Voigt's averages, an upper bound. Neighbours are counted within 1.32 times the cation's usual distance to its three nearest anions, and their means are over the cations. The mean bond length averages each kind of bond's median. The formation energy is from the elements' crystals and molecules, whose runs had their own cutoff and k-meshes, with no correction. The electrons' responses are plain r²SCAN's. The spectrum is of independent electrons on a finer mesh, with the empty bands raised by HSE06's shift. Tauc's line is fitted where α is 30,000 to 200,000 per cm, and no gap is given where it ends well below the cells' lowest transitions. The index is at 633 nm, from ε∞ in a finite field, with that spectrum's dispersion.", "check_against_measurements": {"summary": "Against measurements on dense films and bulk glasses of oxides and oxynitrides, this method's mean error, and its root-mean-square error in a change, were: density 1% low and 5% (45 cases); Young's modulus 18% low and 21% (29 cases); index 1% high and 3% (34 cases); dielectric constant κ 3% low and 37% (76 cases); Tauc gap 13% low and 23% (31 cases, and 1 with no value). Over amorphous materials of all sorts, they were 1% high and 2% for 50 bond lengths, and 1% high and 13% for 53 coordination numbers. No formation energy or thermal conductivity was compared.", "properties": {"density": {"bar": "met", "least_change_taken_as_resolved": "12%"}, "Young's modulus": {"bar": "missed, with an error in a change of 21% (23% among films), against a bar of 11% and 64% for predicting no change", "least_change_taken_as_resolved": "26%"}, "refractive index": {"bar": "missed, with an error in a change of 4.1% among films, against a bar of 3.5% and 19% for predicting no change", "least_change_taken_as_resolved": "7%"}, "dielectric constant κ": {"bar": "missed, with an error in a change of 37% (45% among films), against a bar of 15% and 90% for predicting no change", "least_change_taken_as_resolved": "57%"}, "Tauc gap": {"bar": "missed, with an error in a change of 23%, against a bar of 9% and 39% for predicting no change", "least_change_taken_as_resolved": "26%"}, "mean bond length": {"bar": "missed, with an error in a change of 2.7% among films, against a bar of 2% and 22% for predicting no change", "least_change_taken_as_resolved": "4%"}, "mean coordination number": {"bar": "missed, with an error in a change of 13% (15% among films), against a bar of 10% and 69% for predicting no change", "least_change_taken_as_resolved": "17%"}}}, "atoms_in_the_cell": {"O": 72, "Ta": 24, "Zr": 6}, "density_g_per_cm3": 7.748, "youngs_modulus_gpa": 120.034, "mean_coordination": 6.067, "mean_bond_length_angstrom": 2.029, "formation_energy_ev_per_atom": -3.137, "static_dielectric_constant": 21.715, "refractive_index": 2.192, "tauc_gap_ev": 4.524, "bulk_modulus_gpa": 84.842, "shear_modulus_gpa": 47.474, "electronic_dielectric_constant": 4.607, "hse06_gap_between_levels_at_gamma_ev": 4.499, "failures": [], "structure_from_the_learned_potential": {"cubic_cell_side_angstrom": 11.014, "positions_angstrom": {"O": [[1.21, 0.748, 7.496], [3.819, 9.641, 9.184], [10.038, 7.666, 0.492], [4.592, 10.188, 6.836], [3.135, 1.012, 9.698], [10.107, 2.897, 10.274], [10.49, 9.161, 7.073], [9.932, 0.695, 6.498], [6.699, 0.645, 5.738], [5.128, 3.301, 8.765], [1.736, 8.05, 0.412], [1.714, 2.753, 0.328], [2.251, 7.106, 8.931], [0.673, 1.372, 5.046], [2.914, 4.48, 9.483], [0.362, 9.065, 9.34], [6.434, 8.915, 9.993], [7.77, 2.798, 5.356], [0.077, 6.905, 3.339], [4.371, 1.118, 4.373], [4.243, 7.369, 10.774], [4.407, 2.226, 0.929], [8.988, 1.779, 1.285], [9.517, 3.134, 7.268], [4.024, 4.794, 6.724], [4.195, 4.381, 2.694], [2.155, 1.383, 2.493], [7.714, 6.635, 0.447], [7.059, 3.369, 0.029], [7.638, 10.357, 7.567], [6.16, 0.031, 3.073], [3.672, 1.692, 7.231], [2.263, 10.469, 4.969], [5.3, 3.52, 4.901], [1.462, 3.357, 7.593], [2.66, 3.117, 4.868], [1.225, 0.001, 0.254], [3.819, 10.605, 1.466], [4.238, 7.603, 7.29], [9.466, 10.018, 10.762], [4.446, 6.482, 5.018], [8.369, 5.109, 9.44], [2.173, 5.974, 1.623], [6.983, 5.912, 5.231], [3.162, 8.395, 3.228], [2.041, 9.527, 7.204], [9.53, 6.694, 5.625], [0.384, 3.83, 2.44], [8.462, 7.476, 2.901], [6.938, 4.768, 7.325], [6.68, 2.369, 2.627], [10.861, 3.999, 5.403], [0.502, 9.209, 2.173], [6.594, 7.959, 6.962], [6.674, 4.951, 2.385], [0.516, 5.376, 10.527], [10.605, 6.529, 8.424], [7.099, 0.572, 0.02], [8.689, 7.953, 9.392], [5.174, 9.147, 4.637], [7.941, 9.169, 5.025], [5.666, 6.201, 8.762], [6.022, 8.684, 1.695], [2.023, 5.481, 4.248], [7.462, 2.607, 8.747], [8.395, 10.006, 2.015], [5.125, 4.872, 10.941], [9.19, 4.93, 3.681], [9.532, 4.952, 0.916], [9.108, 0.785, 9.005], [1.609, 7.43, 6.092], [10.675, 9.51, 4.595]], "Ta": [[3.42, 3.528, 7.972], [5.461, 3.732, 1.346], [2.813, 1.091, 0.582], [2.511, 1.341, 4.254], [1.644, 7.67, 2.328], [0.923, 7.753, 7.852], [5.716, 6.226, 6.652], [0.243, 9.402, 0.277], [4.931, 8.121, 9.265], [6.429, 9.684, 6.165], [8.424, 1.978, 10.33], [4.881, 9.618, 2.7], [9.371, 8.112, 4.465], [0.228, 4.999, 3.843], [3.764, 4.726, 4.5], [0.155, 2.464, 6.658], [6.495, 4.463, 9.362], [7.594, 0.615, 1.789], [3.127, 0.054, 8.027], [9.611, 6.343, 10.103], [0.521, 10.488, 6.008], [0.189, 3.797, 0.476], [6.115, 1.954, 4.407], [8.273, 5.747, 2.113]], "Zr": [[8.136, 1.469, 7.117], [7.882, 8.634, 0.447], [3.357, 8.494, 5.711], [2.685, 6.096, 10.655], [8.473, 4.717, 5.803], [9.331, 9.723, 8.687]]}}, "structure_relaxed_by_dft": {"cubic_cell_side_angstrom": 10.9, "positions_angstrom": {"O": [[1.097, 0.741, 7.509], [3.729, 9.547, 9.117], [9.942, 7.526, 0.527], [4.488, 10.09, 6.766], [3.146, 1.134, 9.512], [10.175, 2.897, 10.337], [10.325, 9.103, 6.988], [9.755, 0.727, 6.402], [6.51, 0.717, 5.79], [5.123, 3.163, 8.608], [1.771, 7.839, 0.45], [1.803, 2.73, 0.403], [2.165, 6.977, 8.709], [0.641, 1.486, 5.058], [2.958, 4.354, 9.407], [0.339, 8.868, 9.253], [6.382, 8.826, 9.947], [7.69, 2.813, 5.313], [10.813, 6.785, 3.278], [4.293, 1.274, 4.268], [4.192, 7.238, 10.65], [4.433, 2.161, 0.947], [9.0, 1.706, 1.401], [9.361, 3.16, 7.264], [3.981, 4.74, 6.619], [4.096, 4.462, 2.509], [2.107, 1.264, 2.451], [7.657, 6.455, 0.406], [7.114, 3.338, 0.119], [7.537, 10.296, 7.556], [6.116, 0.023, 3.119], [3.504, 1.658, 6.959], [2.207, 10.439, 4.905], [5.241, 3.61, 4.711], [1.443, 3.361, 7.598], [2.455, 3.33, 4.647], [1.301, 10.815, 0.204], [3.85, 10.478, 1.395], [4.159, 7.525, 7.22], [9.42, 9.892, 10.73], [4.375, 6.483, 4.945], [8.331, 4.962, 9.318], [1.701, 5.553, 1.351], [6.925, 5.922, 5.199], [3.148, 8.243, 3.131], [1.951, 9.422, 7.101], [9.394, 6.759, 5.539], [0.356, 3.625, 2.574], [8.244, 7.394, 2.815], [6.854, 4.671, 7.242], [6.679, 2.339, 2.592], [10.78, 4.125, 5.537], [0.574, 8.978, 2.211], [6.505, 7.917, 6.961], [6.591, 4.901, 2.446], [0.442, 5.332, 10.141], [10.347, 6.438, 8.142], [7.13, 0.498, 0.092], [8.587, 7.861, 9.324], [5.093, 9.069, 4.614], [7.818, 9.157, 4.955], [5.637, 6.128, 8.669], [5.991, 8.542, 1.698], [2.044, 5.768, 3.812], [7.427, 2.529, 8.791], [8.422, 9.822, 2.134], [5.169, 4.78, 10.782], [9.132, 4.847, 3.699], [9.557, 4.895, 0.964], [9.141, 0.806, 8.965], [1.529, 7.333, 5.908], [10.529, 9.507, 4.488]], "Ta": [[3.417, 3.425, 7.851], [5.481, 3.67, 1.338], [2.834, 1.076, 0.533], [2.442, 1.405, 4.203], [1.604, 7.38, 2.345], [0.803, 7.628, 7.652], [5.633, 6.159, 6.593], [0.298, 9.221, 0.294], [4.906, 8.037, 9.178], [6.354, 9.62, 6.131], [8.533, 1.981, 10.36], [4.822, 9.48, 2.668], [9.237, 8.104, 4.312], [0.255, 4.909, 3.879], [3.711, 4.773, 4.318], [0.118, 2.462, 6.715], [6.46, 4.353, 9.28], [7.593, 0.541, 1.858], [3.05, 0.03, 7.921], [9.527, 6.229, 9.962], [0.453, 10.436, 5.934], [0.405, 3.946, 0.614], [6.092, 1.997, 4.374], [8.209, 5.637, 2.109]], "Zr": [[7.998, 1.491, 7.124], [7.845, 8.474, 0.523], [3.301, 8.411, 5.625], [2.589, 6.01, 10.402], [8.429, 4.74, 5.819], [9.224, 9.639, 8.656]]}}, "run_times": ["melt and quench on the learned potential PET-MAD-S 1.6 (with VASP's single points, to correct its pressure), 6 runs (98 to 102 atoms): 5,098 to 7,630 s each on 4 vCPUs (AMD EPYC, Intel Xeon).", "r²SCAN+rVV10 relaxation in VASP, 6 runs (98 to 102 atoms): 489 to 3,289 s each on 16 vCPUs (AMD EPYC, Intel Xeon).", "r²SCAN response to a field in VASP, 4 runs (98 to 102 atoms): 1,272 to 2,618 s each on 16 vCPUs (AMD EPYC, Intel Xeon).", "r²SCAN+rVV10 force constants in VASP, 4 runs (98 to 102 atoms): 349 to 826 s each on 16 vCPUs (AMD EPYC, Intel Xeon).", "r²SCAN+rVV10 elastic constants in VASP, 6 runs (98 to 102 atoms): 988 to 1,439 s each on 16 vCPUs (AMD EPYC, Intel Xeon).", "HSE06 levels in VASP, 4 runs (98 to 102 atoms): 282 to 401 s each on 16 vCPUs (AMD EPYC).", "r²SCAN optical spectrum in VASP, 4 runs (98 to 102 atoms): 492 to 1,250 s each on 16 vCPUs (AMD EPYC, Intel Xeon).", "r²SCAN response to a field in VASP (again, by damped steps, as the Born charges had missed their sum rule) (98 atoms): 3,393 s on 16 vCPUs (AMD EPYC)."]}